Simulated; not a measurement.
{"formula": "NaLi2Mn(CO3)(PO4)", "space_group": "P-1", "property": "magnetic ground state among collinear orders", "method": {"name": "r²SCAN+U (U = 1.7 eV on Mn)", "program": "dft", "known_error": "On oxides and halides with a U in our tests, it told rightly whether a magnet has a net moment or is an antiferromagnet in 158 of 184, missed measured ordered moments by 0.3 μB on average, and gave an order to 10 of 11 that really have none. Its competing phases and elements may have used any of our builds. Put on one zero, their energies agreed within 0.13 meV per atom in nine of ten, but about one magnetic run in fifty ended in another state."}, "notes": ["The moments are spins alone, and a site's is that within a sphere whose radius is about 0.4 of its atom's shortest bond.", "In our tests on oxides of divalent Mn or Ni, the gap in r²SCAN with a U was mostly too narrow, by up to 1.8 eV."], "caution": "Some of these results are doubtful; see the notes after them.", "values": {"magnetic_order": "antiferromagnetic", "kind_of_order_is_decided_in_this_method": true, "net_moment_μB_per_formula_unit": 0.0, "site_moments_μB": {"Mn": [4.16, -4.16]}, "list_of_orders": [{"order": "the ground state's order (spins opposed in all of the Mn–Mn pairs at 4.62 Å, none at 4.78 Å, none at 4.85 Å, none at 6.67 Å and all at 6.69 Å)", "energy_meV_per_magnetic_atom": -3.6}, {"order": "spins opposed in all of the Mn–Mn pairs at 4.62 Å, none at 4.78 Å, none at 4.85 Å, all at 6.67 Å and all at 6.69 Å", "energy_meV_per_magnetic_atom": -3.6}, {"order": "spins opposed in none of the Mn–Mn pairs at 4.62 Å, all at 4.78 Å, all at 4.85 Å, none at 6.67 Å and all at 6.69 Å", "energy_meV_per_magnetic_atom": -3.5}, {"order": "spins opposed in none of the Mn–Mn pairs at 4.62 Å, all at 4.78 Å, all at 4.85 Å, all at 6.67 Å and all at 6.69 Å", "energy_meV_per_magnetic_atom": -3.5}, {"order": "parallel spins", "energy_meV_per_magnetic_atom": 0}]}, "structure": {"cell": {"a": 5.015, "b": 6.693, "c": 8.78, "alpha": 101.2, "beta": 91.25, "gamma": 91.98}, "sites": [["Na", "2i", 0.2349, 0.4559, 0.2218], ["Li", "2i", 0.1797, 0.1371, 0.8974], ["Li", "2i", 0.2977, 0.9057, 0.3049], ["Mn", "2i", 0.2895, 0.7728, 0.6433], ["C", "2i", 0.2865, 0.7792, 0.9784], ["P", "2i", 0.2093, 0.2596, 0.5795], ["O", "2i", 0.0997, 0.7384, 0.4233], ["O", "2i", 0.1286, 0.8244, 0.8703], ["O", "2i", 0.1786, 0.7547, 0.1056], ["O", "2i", 0.2953, 0.1967, 0.4087], ["O", "2i", 0.3045, 0.1041, 0.6767], ["O", "2i", 0.3276, 0.4687, 0.6561], ["O", "2i", 0.4656, 0.2357, 0.0436]], "relaxed_in": "r²SCAN+U (U = 1.7 eV on Mn)", "starting_structure": "a calculated one from the Alexandria database"}, "ground_state": {"method": "r²SCAN+U", "program": "dft", "energy_above_hull_meV_per_atom": 22}, "notes_on_the_results": {"notes": ["By their coarse meshes of k-points, the list's energies can be several meV off.", "Spins are opposed in all of the Mn–Mn pairs at 4.62 Å and in none at 4.78 Å. The spins form alternating (1 −1 0) layers, 4.1 Å apart.", "This is the lowest state found from 16 collinear starts. The list's distances and energies, per Mn, are from rougher runs with fewer k-points, on the structure relaxed from parallel spins. With the full k-points, and relaxed only where that promised a gain, this state lies 3.6 meV per Mn below parallel spins. Relaxing this order promised next to no gain, so its structure is the one to which the parallel start relaxed. The list leaves out further states, from −2.9 up."]}}